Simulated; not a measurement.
{"formula": "Tl4SiS4", "space_group": "Cc", "property": "point defect", "of": {"defect": "Se on S's site", "site": ["S", "4a", 0.3523, 0.3484, 0.6271]}, "method": {"name": "HSE06 supercell at one k-point, with the atoms held where r²SCAN+rVV10 left them after a search in PBEsol, and corrected for its size", "program": "VASP 6.6.1, with our DFT code for the band gap and the permittivities, and pydefect 0.10.1 for the correction"}, "notes": ["Charges from +2 to −2 were calculated, in a supercell of 54 atoms whose images lie 11.2 Å apart. There, at one mean-value k-point, away from Γ, VASP relaxed 17 defect structures with PBEsol, and then, with r²SCAN+rVV10, the best at each charge that the defect held. A relaxation stops, often at its first step in the second functional, once it is predicted to gain under 4 meV more in the first or 8 meV in the second, and that gain is counted. One that runs out of steps may have up to 50 meV left. The size correction (after Kumagai and Oba) uses a static permittivity of 20 to 35 by axis. Of three sites it is on the one that is lowest at a charge of 0, by 0.03 and 0.05 eV in PBEsol. Its other charges were started only there, and on another site its levels may differ. Of the four sites that S has, only three were calculated.", "An electron that might trap itself beside it wasn't sought. Only the nearest neighbours are listed, so longer bonds may be left out.", "In such a compound of Tl, HSE06's gap may be too wide as well as too narrow, and the levels' depths err with it.", "The remaining notes are on the crystal's structure and ground state.", "The gap in r²SCAN+rVV10 is typically 20 to 30% too narrow, by our tests.", "With spin–orbit coupling a gap in r²SCAN+rVV10 is usually too narrow, so it needn't be nearer the real one than the gap without."], "caution": "Some of these results are doubtful; see the notes after them.", "values": {"host_band_gap_eV": 2.44, "stable_charges": null, "transition_levels": [{"charges": "+2/0", "above_valence_band_eV": null, "below_conduction_band_eV": null}]}, "structure": {"cell": {"a": 12.526, "b": 11.184, "c": 7.513, "beta": 112.79}, "sites": [["Tl", "4a", 0, -0.0022, 0], ["Tl", "4a", 0.0902, 0.2909, 0.4738], ["Tl", "4a", 0.1625, 0.374, 0.9953], ["Tl", "4a", 0.2967, 0.1133, 0.9042], ["Si", "4a", 0.3731, 0.2102, 0.4487], ["S", "4a", 0.2066, 0.1475, 0.2644], ["S", "4a", 0.3523, 0.3484, 0.6271], ["S", "4a", 0.456, 0.2779, 0.2709], ["S", "4a", 0.4693, 0.0641, 0.6211]], "relaxed_in": "r²SCAN+rVV10", "starting_structure": "a calculated one from the Materials Project"}, "ground_state": {"method": "r²SCAN+rVV10", "program": "our DFT code", "energy_above_hull_meV_per_atom": 0, "magnetic_order": "none"}, "notes_on_the_results": {"notes": ["VASP then ran HSE06 on two of the defect's structures and on the perfect cell, with the atoms held. Those are the states that were stable in r²SCAN or might become so, and the hybrid hasn't tested any other charge. The valence-band top is the perfect cell's highest level, moved by r²SCAN's step from its k-point to the true top, and the gap of 2.4 eV is HSE06's by our DFT code. These values leave out spin–orbit coupling, which narrows the ground state's gap by 0.27 eV.", "As the Fermi level rises through the gap, the defect's charge seems to go from +2 to 0. (+2/0) isn't settled: at a charge of +1, its electron might trap itself in so polar a crystal, and no distortion that would trap it was calculated. Whatever that state's energy, the charges +2 and 0 cross 0.08 eV above the valence-band top and 2.36 eV below the conduction-band bottom. The charge of 0 may not be stable at all, since the state at a charge of +1 may lie lower. No negative state was found to be stable in the gap.", "Counting from the valence-band top, the study from r²SCAN+rVV10's energies, in the same gap, has (+2/0) unsettled at 0.01 eV.", "At a charge of 0, it has 1 Si at 2.29 Å, where S had 1 Si at 2.13 Å. At a charge of +2, it has 1 Si at 2.36 Å and 1 S at 2.39 Å, where S had 1 Si at 2.13 Å, and lies 0.3 Å off the site, and one S atom has moved 0.8 Å towards the defect's site."], "on_the_method": {"known_error": "This sort of defect wasn't checked systematically, but donors' levels deeper than 0.1 eV were 0.3 eV from measured ones on average, and anion vacancies' 0.5 eV."}}, "run_times": {"this_property": ["Our DFT code, r²SCAN single point (18 atoms, 24 k-points): 22 s on 4 vCPUs (AMD EPYC).", "Our DFT code, r²SCAN single point (18 atoms, 80 k-points): 15 s on 16 vCPUs (AMD EPYC).", "Our DFT code, r²SCAN single point with band energies, 3 runs (18 atoms, 24 k-points): from 13 s (bands at 27 k-points) to 25 s (bands at 68 k-points) on 16 vCPUs (AMD EPYC), summing to 58 s.", "Our DFT code, HSE06 single point with band energies (18 atoms, 3×3×3 k-mesh, bands at 3 k-points): 2.0 min on 16 vCPUs (AMD EPYC).", "Our DFT code, r²SCAN single point with band energies (18 atoms, 36 k-points, bands at 4 k-points): 28 s on 4 vCPUs (Intel Xeon).", "Our DFT code, r²SCAN DFPT Γ-point phonons, permittivity and Born charges with their ground state (18 atoms, 36 k-points, further k-points of its own for the field's response): 93 s on 16 vCPUs (Intel Xeon).", "Our DFT code, r²SCAN DFPT Γ-point phonons with their ground state (18 atoms, 120 k-points): 92 s on 16 vCPUs (AMD EPYC).", "pydefect, finite-size charge corrections, 16 runs: 2 to 3 s each on 4 vCPUs, summing to 35 s.", "Its runs, timed or not, include those on the perfect crystal, and the semilocal search for the defect's structures."]}}